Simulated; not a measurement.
{"formula": "Ni3In", "space_group": "Pmmn", "property": "magnetic ground state among collinear orders", "method": {"name": "r²SCAN", "program": "dft", "known_error": "On metals of V to Ni other than oxides and halides in our tests, it told rightly whether a magnet has a net moment or is an antiferromagnet in 82 of 96, made strong magnets' net moments 14% too large on average, and gave moments to 13 of 22 that have no magnetic order. Its competing phases and elements may have used any of our builds. Put on one zero, their energies agreed within 0.13 meV per atom in nine of ten, but about one magnetic run in fifty ended in another state."}, "notes": ["The moments are spins alone, and a site's is that within a sphere whose radius is about 0.4 of its atom's shortest bond.", "A label such as Ni1 counts that element's sites, in the structure's order.", "Plain r²SCAN's moments in the antiferromagnetic metals that we tested were about right where the measured ones are large, but 1 to 2 μB too high where those are about 2 μB or less. Plain r²SCAN also gives moments, small or large, to many metals that have no magnetic order."], "caution": "Some of these results are doubtful; see the notes after them.", "values": {"magnetic_order": "antiferromagnetic", "kind_of_order_is_decided_in_this_method": true, "net_moment_μB_per_formula_unit": 0.0, "site_moments_μB": {"Ni1": [0.4, -0.4], "Ni2": [0.34, -0.34]}, "list_of_orders": [{"order": "the ground state's order (spins opposed in all of the Ni1–Ni2 pairs at 2.85 Å and all of the Ni1–Ni1 pairs at 3.86 Å)", "energy_meV_per_magnetic_atom": -4.3}, {"order": "parallel spins", "energy_meV_per_magnetic_atom": 0}, {"order": "spins opposed in half of the Ni1–Ni1 pairs at 3.86 Å (0.2 μB on only 1/3 of the Ni)", "energy_meV_per_magnetic_atom": 3.9}]}, "structure": {"origin_choice": 2, "cell": {"a": 4.202, "b": 5.271, "c": 4.573}, "sites": [["Ni", "2a", 0.25, 0.25, 0.2055], ["Ni", "4e", 0.25, 0.5068, 0.6566], ["In", "2b", 0.25, 0.75, 0.156]], "relaxed_in": "r²SCAN", "starting_structure": "a calculated one from the Alexandria database"}, "ground_state": {"method": "r²SCAN", "program": "dft", "energy_above_hull_meV_per_atom": 70}, "notes_on_the_results": {"notes": ["By their coarse meshes of k-points, the list's energies can be several meV off.", "Another structure of this formula, one from the Materials Project in space group P6_3/mmc, lies 19 meV per atom below the crystal.", "Spins are parallel out to 2.71 Å, and opposed in all of the Ni1–Ni2 pairs at 2.85 Å and in none of the Ni2–Ni2 pairs at 3.66 Å. DFT often gives a metal weak moments that the real one lacks, so this one's may not be real.", "This is the lowest state found from 27 collinear starts. The list's distances and energies, per Ni, are from rougher runs with fewer k-points, on the structure relaxed from parallel spins. With the full k-points, and relaxed only where that promised a gain, this state lies 4.8 meV per Ni below parallel spins. Relaxing this order promised next to no gain, so its structure is the one to which the parallel start relaxed. The list leaves out further states, from +4.1 up."]}}